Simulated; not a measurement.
{"formula": "Li2Ba2ThS5", "space_group": "C2/m", "property": "relaxed structure and formation energy", "method": {"name": "r²SCAN+rVV10", "program": "our DFT code"}, "notes": ["A learned potential took the relaxation's first steps, and DFT finished it. No distortion of lower symmetry was looked for, except any that an order of spins or orbitals brings, so the crystal may be unstable against one.", "The values with spin–orbit coupling rest on a further run, with no atom moved. All the others leave it out. In our tests on ThN and ThTe, the coupling raised the formation energy by 0.01 eV per atom in our DFT code, but by 0.06 and 0.03 in VASP.", "The hull is built from a list of measured and predicted phases of these elements, in the same method. Most of those were relaxed by a learned potential and then loosely by DFT, which in a few left the potential's cell as it was.", "In our tests the cohesive energies of Th to Cm missed by up to 1 eV per atom.", "A label such as S1 counts that element's sites, in the structure's order.", "The formation energy is relative to bcc Li, bcc Ba, fcc Th and orthorhombic S₈.", "Our list of phases has no other structure of this formula, so none was compared.", "Thorium has no stable isotope, so this crystal is radioactive.", "The gap in r²SCAN+rVV10 is typically 20 to 30% too narrow, by our tests."], "structure": {"cell": {"a": 13.655, "b": 4.226, "c": 9.674, "beta": 117.62}, "sites": [["Li", "4i", 0.4289, 0, 0.6738], ["Ba", "4i", 0.172, 0, 0.705], ["Th", "2a", 0, 0, 0], ["S", "2d", 0, 0.5, 0.5], ["S", "4i", 0.1552, 0, 0.3075], ["S", "4i", 0.391, 0, 0.0664]], "relaxed_in": "r²SCAN+rVV10", "before_relaxation": {"source": "a calculated one, made by putting other elements into a structure from the Materials Project or the Crystallography Open Database and relaxing it with the learned potential PET-OMat", "space_group": "C2/m", "cell": {"a": 13.86, "b": 4.246, "c": 9.776, "beta": 117.6}, "sites": [["Li", "4i", 0.4316, 0, 0.6773], ["Ba", "4i", 0.1735, 0, 0.7041], ["Th", "2a", 0, 0, 0], ["S", "2d", 0, 0.5, 0.5], ["S", "4i", 0.1541, 0, 0.3043], ["S", "4i", 0.3936, 0, 0.0668]]}}, "values": {"formation_energy_eV_per_atom": -2.165, "energy_above_hull_meV_per_atom": 0, "cohesive_energy_eV_per_atom": 5.11, "band_gap_eV": 2.16, "gap_is_direct": false, "least_direct_gap_eV": 2.41, "density_g_per_cm3": 4.57, "volume_Å3_per_atom": 24.73, "magnetic_order": "none", "formation_energy_with_spin_orbit_eV_per_atom": -2.165, "band_gap_with_spin_orbit_eV": 2.14, "least_direct_gap_with_spin_orbit_eV": 2.4, "dimensions_of_bonding": 3, "is_polar": false, "nearest_neighbours_Å": {"Li–S": 2.3, "Th–S": 2.74, "Ba–S": 3.1}, "neighbours": {"Li": "4 S (1 at 2.30, 2 at 2.45 and 1 at 2.58 Å) [LiS₄, with angles of 100, 101, 115 and 119°]", "Ba": "8 S at 3.10 to 3.74 Å and 1 Li at 3.66 Å [1 more S at 4.41 Å]", "Th": "6 S (2 at 2.74 and 4 at 2.82 Å) [ThS₆ octahedron, angles 83 to 97°]", "S1": "2 Li at 2.30 Å (180° apart) and 4 Ba at 3.10 Å", "S2": "2 Li at 2.45 Å (119° apart), 1 Th at 2.74 Å and 3 Ba (2 at 3.21 and 1 at 3.74 Å)", "S3": "1 Li at 2.58 Å, 2 Th at 2.82 Å and 3 Ba (1 at 3.39 and 2 at 3.44 Å)"}, "shortest_distances_of_other_pairs_Å": {"Li–Th": 3.54}, "lowest_mixture_of_other_formulas": [{"formula": "BaTh2S5", "space_group": "P2_1/c", "share_of_atoms": 0.4, "formation_energy_eV_per_atom": -2.423, "structure_is_from": "the Materials Project"}, {"formula": "BaS", "space_group": "Fm-3m", "share_of_atoms": 0.3, "formation_energy_eV_per_atom": -2.448, "structure_is_from": "the Materials Project"}, {"formula": "Li2S", "space_group": "Fm-3m", "share_of_atoms": 0.3, "formation_energy_eV_per_atom": -1.511, "structure_is_from": "the Materials Project"}], "energy_above_that_mixture_meV_per_atom": -8}, "notes_on_the_results": {"notes": ["Through its 4 S, Li shares edges with 5 Ba and 2 Th, and corners with 3 Li (Li–S–Li 119 to 180°) and 3 Ba. Through its 8 S, Ba shares faces with 2 Ba, edges with 5 Li, 5 Ba and 3 Th, and corners with 3 Li, 2 Ba and 3 Th. Through its 6 S, Th shares edges with 4 Li, 6 Ba and 2 Th, and corners with 6 Ba.", "No moments survive from a start with parallel spins.", "The band gap is indirect, from Γ to the zone-boundary point k = (1, 0, 0). The least direct gap lies at the zone-boundary point k = (1, 0, 0). Here k is in the reciprocal axes of the conventional cell."], "on_the_method": {"known_error": "On compounds with a large volume per atom in our tests, it missed measured formation enthalpies by 0.06 eV per atom and volumes by 1.7% on average. Its competing phases and elements may have used any of our builds. Put on one zero, their energies agreed within 0.13 meV per atom in nine of ten, but about one magnetic run in fifty ended in another state."}}, "run_times": {"relaxation_and_ground_state": ["The learned potential PET-MAD, first guess at the structure, which DFT may not use (10 atoms): 13 s on 4 vCPUs (Intel Xeon).", "Our DFT code, r²SCAN+rVV10 single point, 3 runs (10 atoms): from 8 s (30 k-points) to 14 s (48 k-points, spin-polarised) on 4 vCPUs (Intel Xeon), summing to 33 s.", "Our DFT code, r²SCAN+rVV10 relaxation (10 atoms, 48 k-points, 5 steps): 8 s on 16 vCPUs (Intel Xeon).", "Our DFT code, r²SCAN+rVV10 single point with band energies, 2 runs (10 atoms, 48 k-points): 9 s (bands at 10 k-points) and 17 s (bands at 89 k-points) on 4 vCPUs (Intel Xeon).", "Our DFT code, r²SCAN+rVV10+SOC single point with band energies (10 atoms, 30 k-points, bands at 12 k-points): 7 s on 16 vCPUs (Intel Xeon).", "Together these used 8.8 vCPU-minutes."]}}